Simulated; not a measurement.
{"formula": "FeCo2Ni", "space_group": "Cmme", "property": "optical response and colour of a metal", "method": {"name": "r²SCAN", "program": "dft", "known_error": "In our tests on 21 metals, its reflectance near 633 nm missed the measured one by 4 percentage points in the median, but by 19 to 28 in copper, TiN and AuAl₂, and in an earlier test by 38 in VN."}, "notes": ["The spectrum is that of independent particles, without local fields or spin–orbit coupling. The free electrons' damping isn't calculated, but taken as 0.1 eV. The transitions between bands are smeared by 0.1 eV, and their lifetimes, which would smooth peaks and dips, are left out.", "A reflectance is a flat surface's at normal incidence, and the colour is that of its mirror reflection in daylight. They and ε are means over polarisations. The film is free-standing and has that mean ε, and the sunlight is AM1.5G. The sphere is far smaller than the wavelength, and a value for a range is a mean over photon energy. The dip is the lowest clear local minimum from 390 to 750 nm, and its place is only rough.", "These are the figures of the magnetic order that is given, and can change much with that order. The plasma energy and colour can be far off if the moments are false.", "The lowest plasmon is taken as the first energy at which ε₁ rises through zero with an ε₂ under 2, or under 5 if that zero is sharp. The strongest peak of energy loss can lie far higher. Over 8 eV ε₁ often grazes zero, so the plasmon can be many eV wide, and another zero could have counted. Its energy hasn't been tested against measurement.", "The remaining notes are on the crystal's structure and ground state.", "r²SCAN puts the magnetic metals Cr, Fe and Co too low in energy beside many of their compounds, so one that has been made can seem unstable, most of all where that element is among its competing phases.", "r²SCAN can give a metal moments that are too large, or that the real one lacks, and can choose the wrong order."], "caution": "The crystal's structure or ground state is in some doubt; see the notes after the results.", "structure": {"cell": {"a": 4.99, "b": 6.993, "c": 5.039}, "sites": [["Fe", "4g", 0, 0.25, 0.2581], ["Co", "4a", 0.25, 0, 0], ["Co", "4g", 0, 0.25, 0.7584], ["Ni", "4b", 0.25, 0, 0.5]], "relaxed_in": "r²SCAN", "starting_structure": "a calculated one from the Alexandria database"}, "values": {"unscreened_plasma_energy_of_free_electrons_eV": 6.66, "least_unscreened_plasma_energy_over_polarisations_eV": 6.59, "polarisation_of_plasmon_and_onset": "none, as they are those of the mean ε", "lowest_plasmon_eV": 11.97, "interband_onset_eV": null, "reflectance_percent": {"450 nm": 57, "550 nm": 63, "633 nm": 64, "650 nm": 64}, "permittivity_at_633_nm": {"ε1": -8.4, "ε2": 25}, "dip_in_reflectance": {"wavelength_nm": 450, "reflectance_percent": 57}, "interband_ε2": {"0.5 eV": 51, "0.75 eV": 34, "1 eV": 28, "1.25 eV": 27, "1.5 eV": 26, "2 eV": 24, "3 eV": 17, "5 eV": 4.8}, "plasmonic_quality_−ε1/ε2_at_633_nm": 0.34, "colour_CIELAB": {"L*": 83, "a*": 0, "b*": 4, "C*": 4}, "sunlight_absorbed_by_an_opaque_piece_percent": 32, "daylight_through_a_10_nm_film_percent": 20, "width_of_hyperbolic_range_eV": 0.0, "absorption_of_a_small_sphere_in_water_um2_per_um3": {"400 to 700 nm": 13, "700 to 1350 nm": 4.4}, "mean_interband_ε2_from_800_to_2500_nm": 31}, "ground_state": {"method": "r²SCAN", "program": "dft", "energy_above_hull_meV_per_atom": 84, "magnetic_order": "ferromagnetic"}, "notes_on_the_results": {"notes": ["The free electrons' plasma energy is 6.66 eV (6.8 along a, 6.6 along b and 6.6 along c). With the transitions between bands, the lowest plasmon lies at 11.97 eV, where the mean ε₁ rises through zero and ε₂, with the free electrons' part, is 1.8.", "Up to 8 eV, the mean ε₂ of the transitions between bands has a local peak of 5.2 at 7.3 eV. It is already over 1 at 0.3 eV, the lowest energy that is looked at, so no onset is given. A clear window, in which it stays under 1 just above the plasmon, is looked for only where the plasmon lies under 5 eV.", "The absorption of a small sphere of it in water has no strong, clear peak between 0.5 and 5 eV, but rises to 108 μm² per μm³ by 5 eV. The sphere's plasmon needs ε₁ near −3.5 and a small ε₂.", "From 6.83 eV to 7.13 eV, ε₁ is negative for one polarisation and positive for another. But to count as hyperbolic it has to be larger in size than ε₂ in both, and no such range is 0.05 eV wide. Within that stretch it comes nearest at 7.04 eV, where ε is −0.54 + 4.3i along a, 0.19 + 4.6i along b and −0.51 + 4.3i along c.", "The remaining notes are on the crystal's structure and ground state.", "Another structure of this formula, one from Alexandria in space group P4/mmm, lies 18 meV per atom below the crystal."]}, "run_times": {"this_property": ["r²SCAN single point with independent-particle optics (8 atoms, 1,024 k-points, 512-point k-mesh for the optics, 148 bands, k·p interpolation between the k-points, spin-polarised): 2.6 min on 16 vCPUs (Intel Xeon)."]}}